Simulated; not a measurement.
{"formula": "Lu(OH)Se", "space_group": "P2_1/m", "property": "band gap", "method": {"name": "HSE06, without phonons or spin–orbit coupling, but for the values that name the coupling", "program": "dft", "known_error": "In our tests on 150 semiconductors to which it gave 1 to 4 eV, HSE06 missed the measured gap by 0.3 eV on average, and was up to about 1 eV too narrow in ionic ones."}, "notes": ["HSE06's band edges were sought on its k-mesh, at points where the ground state's bands lie at or near their edges, and where its own levels pointed to a narrower gap. So a place that symmetry doesn't fix is usually taken from those bands, and is only rough.", "Coordinates of k are in the reciprocal axes of the conventional cell."], "values": {"band_gap_eV": 3.15, "gap_type": "indirect", "valence_top_at": "zone-boundary point k = (0, 0, 0.5)", "conduction_bottom_at": "near k = (0.05, 0.35, −0.03)", "least_direct_gap_eV": 3.77, "least_direct_gap_at": "Γ", "band_gap_with_spin_orbit_eV": 3.11}, "structure": {"cell": {"a": 5.596, "b": 3.924, "c": 6.328, "beta": 114.18}, "sites": [["Lu", "2e", 0.1454, 0.25, 0.2781], ["O", "2e", 0.8327, 0.25, 0.9041], ["H", "2e", 0.6544, 0.25, 0.8935], ["Se", "2e", 0.6866, 0.25, 0.3541]], "relaxed_in": "r²SCAN", "starting_structure": "a calculated one, made by putting other elements into a structure from the Materials Project or the Crystallography Open Database and relaxing it with the learned potential PET-OMat"}, "ground_state": {"method": "r²SCAN", "program": "dft", "energy_above_hull_meV_per_atom": 0, "band_gap_eV": 2.59, "magnetic_order": "none"}, "notes_on_the_results": {"notes": ["The gap with spin–orbit coupling is HSE06's, less the 0.04 eV that the coupling takes from the gap in r²SCAN on this structure."]}, "run_times": {"this_property": ["HSE06 single point with band energies (8 atoms, 72 k-points, bands at 4 k-points): 11 s on 16 vCPUs (AMD EPYC).", "r²SCAN+SOC single point with band energies (8 atoms, 72 k-points, with a search for the band edges over many further k-points): 8 s on 16 vCPUs (Intel Xeon).", "Together these used 5.1 vCPU-minutes.", "Of these, the runs added for a study of the band edges with spin–orbit coupling (methods run: r²SCAN+SOC) used 2.1 vCPU-minutes.", "A calculation may also rest on runs that weren't added for it."]}}